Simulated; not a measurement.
{"formula": "Ti2Ni2Pd", "space_group": "P4/mbm", "property": "orbital make-up of the electronic states", "method": {"name": "r²SCAN, with Löwdin's projections of the states", "program": "our DFT code", "known_error": "In our tests on 61 crystals, our DFT code and VASP agreed within 0.05 eV on a centre and 1 point on a share nine times in ten, but another choice of orbitals often changes a share by 10 to 60% of itself, and typically moves a centre by 0.1 eV, or by 0.3 for an early metal's d and 0.7 for a metal's p."}, "notes": ["Our DFT code projects the states on free atoms' orbitals, made orthogonal by Löwdin's method, and our own script averages over energy, so counts and shares are approximate.", "A shell's centre is the mean energy of the middle 80% of its filled states, over all its element's atoms, and its marks are the means around their 10% and 90% points. Its count includes its share of the bonds, so a formally empty shell has one too.", "Energies are from the Fermi level, and states are counted down to −12 eV, or −17 for Ti 3d. A shell may have gaps between its marks, so its centre is a mean and needn't be a level. Weight in a distant band can pull a mark far out, and the centre too.", "Densities of states are of both spins, and are converged to about 5%, except beside narrow peaks and in dips. Those at the Fermi level are averaged over about 0.1 eV, so beside a steep edge they take in its tail.", "The rest of the states lies in shells that aren't named, such as most elements' outer s, or in no orbital, as between the atoms. Most metals' empty p shells aren't projected on, so their neighbours' counts and shares take in part of that weight."], "values": {"filled_shells": {"Ti 3d": {"electrons_per_atom": 2.9, "centre_eV": -2.23, "lower_mark_eV": -4.5, "upper_mark_eV": -0.3}, "Ni 3d": {"electrons_per_atom": 8.8, "centre_eV": -2.5, "lower_mark_eV": -3.9, "upper_mark_eV": -1.4}, "Pd 4d": {"electrons_per_atom": 9.2, "centre_eV": -3.38, "lower_mark_eV": -4.6, "upper_mark_eV": -1.6}}, "states_at_the_fermi_level_per_eV_per_atom": 0.55, "mean_states_per_eV_per_atom_in_ranges_from_the_fermi_level": {"−1.5 to 0 eV": 0.74, "−0.3 to 0 eV": 0.69, "0 to 0.3 eV": 0.38, "0 to 1.5 eV": 0.84}, "shares_at_the_fermi_level_percent": {"Ti 3d": 49, "Ni 3d": 21, "Pd 4d": 9, "the rest": 21}, "states_at_the_fermi_level_per_eV_per_atom_of_its_element": {"Ti 3d": 0.67, "Ni 3d": 0.29, "Pd 4d": 0.24}}, "structure": {"cell": {"a": 6.811, "c": 2.911}, "sites": [["Ti", "4g", 0.1713, 0.6713, 0], ["Ni", "4h", 0.3728, 0.8728, 0.5], ["Pd", "2b", 0, 0, 0.5]], "relaxed_in": "r²SCAN", "starting_structure": "a calculated one from the Alexandria database"}, "ground_state": {"method": "r²SCAN", "program": "our DFT code", "energy_above_hull_meV_per_atom": 0, "magnetic_order": "none"}, "notes_on_the_results": {"notes": ["Within 1.5 eV of the Fermi level the density of states, per eV and atom and averaged over about 0.1 eV, is highest (1.68) at +0.85 eV. It stays above half of that from +0.48 to +1.13 eV. Within 1.5 eV of the Fermi level it is lowest (0.32) at +0.20 eV."]}, "run_times": {"this_property": ["Our DFT code, r²SCAN single point with density of states (10 atoms, 300 k-points, 2,200-point k-mesh for the density of states): 25 s on 16 vCPUs (AMD EPYC)."]}}